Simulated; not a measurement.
{"what": "The passage of one Fe atom through monolayer 1H-WSe₂ with a vacancy of one W and three of its Se neighbours (cut from the upper face).", "series": ["Metals through monolayer 1H-WSe₂ with a vacancy of one W and three of its Se neighbours (cut from the upper face) (the metal changes)", "Fe through openings in monolayer 1H-WSe₂ (the opening changes)"], "method": "Plane-wave PAW DFT in our DFT code, with a smooth cutoff about 510 eV, Gaussian smearing of 0.01 eV, a dipole correction and a search for lower electronic states at each minimum and top. Structures, and every value that names no other method, are from r²SCAN+rVV10 on Γ alone, at its own lattice constant. The values of HSE06+rVV10, rev-vdW-DF2, RPBE are single points at those structures, and not their own minima or saddles. HSE06's rVV10 has our DFT code's own fitted damping. RPBE has no dispersion. Each value under energies includes the change that r²SCAN+rVV10 gave on a Γ-centred 3×3 k-mesh. The periodic cell is neutral, with one guest, and the sheet free-standing, with no substrate, metal film or field. Energies are static, with no zero-point or thermal terms, and with collinear spin and no spin–orbit coupling.", "search": "The learned potential PET-MAD-S 1.6 proposed the structures: it dropped the atom on up to ten spots of each face (or of one, where they're alike) and put it at 16 random places in the sheet, all within 2.5 Å of the defect's middle. The minima and tops given here were then relaxed in r²SCAN+rVV10, with every atom free and the cell fixed, the tops by a climbing elastic band. The atom was also dropped into the widest channel in r²SCAN+rVV10 itself. The path is the lowest over all those hops, which may be joined through copies by symmetry. Hops that looked far lower than the highest weren't climbed. No path was tried on which the atom stays behind in place of one of the sheet's, so a lower route may exist.", "lab_check": "The barriers are unchecked, as we found no measured one for a metal's passage through a known opening. Against related measurements, mostly on supported sheets or bulk crystals, r²SCAN+rVV10 missed two of our marks. Taking a top under the free atom's energy plus 0.3 eV as passable, it gave 4 of 5 reported outcomes (3 of them inferred with DFT's help), but not the only one that was blocked, Au at bilayer silica. For K on graphene it gave a binding 46% (0.46 eV) stronger, and a height just over 7% lower, than those on graphite, against marks of 25% and 7%. It met our marks on 6 bond lengths in graphene's holes (1.2% off on average; 4 are EXAFS fits of N-doped carbon powders) and on adatoms' sites and magnetism (5 of 6 right, but not Co's site).", "known_errors": "The search can miss a lower path or minimum. A second one, with other random starts and twice the effort, moved 5 of 58 random cases' barriers by over 0.1 eV: one down by 0.4 eV (53%), and four up by 8 to 14%. Another learned potential led DFT to a barrier over 0.1 eV lower in 2 of 27 (by 4 to 5%), and to such a deeper minimum in 1 of 28 (by 7% of its binding). Cells about twice as large moved 10 barriers by 0.05 eV on average (1.5% of their mean, but 45% of the smallest), and their binding energies by up to 7%, though the cases that depend most on the k-mesh weren't among them. In 4 cases VASP, on the same structures, differed by up to 0.02 eV in the barrier (at most 8%) and up to 0.13 eV in the binding energy (29% of that one).", "definitions": "A minimum counts if the guest has pulled none of the sheet's atoms from its place and lies within 3.3 Å of the defect's axis, or else only where no other was found. A landing is the lowest such one that an atom dropped from that side relaxed into, which can lie within the sheet, or at which the proposed paths stopped at over 2.2 Å from the middle on that side, if the way from there has the same top. A barrier is the path's top over that landing, so it leaves out the energy to get away again afterwards. The binding energy is the free atom's and the empty sheet's, less that of the deepest minimum that counts, which needn't lie on the path. A height is over the sheet's middle plane, as that lies about the atom. The solid metal is bcc Fe.", "doubts": ["Some of these results are doubtful; see the notes after them."], "empty_sheet": {"cell": "W26Se51", "unstrained_lattice_constant_A": 3.299, "faces_are_alike": false, "widest_straight_channel_radius_to_the_nuclei_A": 1.76, "cell_moment_muB": {"r²SCAN+rVV10": 0.0, "HSE06+rVV10": 0.0, "rev-vdW-DF2": 0.0, "RPBE": 0.0}, "highest_filled_and_lowest_empty_level_from_the_upper_vacuum_eV": {"r²SCAN+rVV10": [-5.17, -4.31], "HSE06+rVV10": [-5.39, -4.2]}, "about": "This is the lowest form that was found from starts near the plain cut. One whose atoms have hopped to other sites could be lower.", "largest_move_as_the_opening_relaxed_A": 2.64, "rebuilt": "Its lowest form that was found, which is used here, has moved one Se from a height of -1.7 to 0.9 Å."}, "free_atom_moment_muB": {"r²SCAN+rVV10": 4.0, "HSE06+rVV10": 4.0, "rev-vdW-DF2": 4.0, "RPBE": 4.0}, "outcome": "In r²SCAN+rVV10 the cell's moment is 2 μB at the upper landing and 4 at the top, so the barrier assumes that the spin changes freely on the way. In r²SCAN+rVV10 the opening holds the atom 3.9 eV more tightly than the perfect sheet does, so getting away costs more than passing.", "energies": {"barrier_from_above_eV": {"r²SCAN+rVV10": 0.25, "HSE06+rVV10": 0.21, "rev-vdW-DF2": 0.23, "RPBE": 0.15}, "barrier_from_below_eV": {"r²SCAN+rVV10": 0.1, "HSE06+rVV10": 0.1, "rev-vdW-DF2": 0.08, "RPBE": 0.13}, "binding_energy_eV": {"r²SCAN+rVV10": 5.14, "HSE06+rVV10": 4.31, "rev-vdW-DF2": 5.29, "RPBE": 4.61}, "top_over_the_free_atom_eV": {"r²SCAN+rVV10": -4.9, "HSE06+rVV10": -4.1, "rev-vdW-DF2": -5.07, "RPBE": -4.46}, "deepest_minimum_over_the_solid_metal_eV": {"r²SCAN+rVV10": -0.26}, "top_over_the_solid_metal_eV": {"r²SCAN+rVV10": -0.01}, "deepest_minimum_over_an_adatom_on_the_perfect_sheet_eV": {"r²SCAN+rVV10": -3.86, "HSE06+rVV10": -3.96, "rev-vdW-DF2": -3.76, "RPBE": -3.78}, "top_over_an_adatom_on_the_perfect_sheet_eV": {"r²SCAN+rVV10": -3.61, "HSE06+rVV10": -3.76, "rev-vdW-DF2": -3.53, "RPBE": -3.63}}, "agreement": {"barrier_from_above": "The 4 functionals span 0.10 eV (40% of r²SCAN+rVV10's value), and agree on the sign.", "binding_energy": "The 4 functionals span 0.98 eV (19% of r²SCAN+rVV10's value), and agree on the sign.", "top_over_the_free_atom": "The 4 functionals span 0.97 eV (20% of r²SCAN+rVV10's value), and agree on the sign."}, "landing_from_above": {"height_A": 0.2, "nearest_neighbours_A": {"Se": [2.4, 2.41, 2.53, 2.62], "W": [2.58, 2.58]}, "guest_hirshfeld_moment_muB": 2.63, "guest_bader_charge_e": 0.56, "largest_move_of_a_sheet_atom_A": 0.33, "cell_moment_muB": {"r²SCAN+rVV10": 2.0, "HSE06+rVV10": 2.0, "rev-vdW-DF2": 2.0, "RPBE": 2.0}, "highest_filled_and_lowest_empty_level_from_the_upper_vacuum_eV": {"r²SCAN+rVV10": [-5.11, -4.47], "HSE06+rVV10": [-5.3, -4.38]}}, "landing_from_below": {"height_A": -0.21, "nearest_neighbours_A": {"Se": [2.34, 2.37, 2.4], "W": [2.95, 2.98, 3.13]}, "guest_hirshfeld_moment_muB": 2.88, "guest_bader_charge_e": 0.59, "largest_move_of_a_sheet_atom_A": 0.65, "cell_moment_muB": {"r²SCAN+rVV10": 2.0, "HSE06+rVV10": 2.0, "rev-vdW-DF2": 2.0, "RPBE": 2.0}, "highest_filled_and_lowest_empty_level_from_the_upper_vacuum_eV": {"r²SCAN+rVV10": [-5.23, -4.98], "HSE06+rVV10": [-5.49, -4.91]}}, "top_of_the_path": {"height_A": 0.01, "nearest_neighbours_A": {"Se": [2.37, 2.38, 2.44], "W": [2.7, 2.79]}, "guest_hirshfeld_moment_muB": 3.04, "guest_bader_charge_e": 0.58, "largest_move_of_a_sheet_atom_A": 0.48, "cell_moment_muB": {"r²SCAN+rVV10": 4.0, "HSE06+rVV10": 4.0, "rev-vdW-DF2": 2.0, "RPBE": 2.0}, "highest_filled_and_lowest_empty_level_from_the_upper_vacuum_eV": {"r²SCAN+rVV10": [-5.06, -4.85], "HSE06+rVV10": [-5.39, -4.67]}, "energy_of_bending_the_sheet_alone_eV": 0.87}, "path": {"about": "From above to below, in r²SCAN+rVV10, without the finer mesh. Energies count from the landing from above, and the images' include the smearing's entropy.", "steps": [{"minimum_eV": 0.0, "height_A": 0.2, "nearest_neighbours_A": {"Se": [2.4, 2.41, 2.53, 2.62], "W": [2.58, 2.58]}}, {"hop": "climbed", "top_eV": 0.28, "images_height_A": [0.2, 0.11, 0.01, -0.15, -0.21], "images_eV": [0.0, 0.09, 0.28, 0.22, 0.18], "images_cell_moment_muB": [2.0, 2.0, 4.0, 2.0, 2.0]}, {"minimum_eV": 0.18, "height_A": -0.21, "nearest_neighbours_A": {"Se": [2.34, 2.37, 2.4], "W": [2.95, 2.98, 3.13]}}], "crosses_this_far_from_the_axis_A": 0.6}, "structures": {"about": "Cartesian positions in Å, from r²SCAN+rVV10, of the guest and of 24 of the sheet's atoms about its way.", "cell": [[14.846, 8.572, 0.0], [-14.846, 8.572, 0.0], [0.0, 0.0, 17.0]], "empty": ["W 3.30 0.01 -0.01", "Se -3.05 1.76 1.53", "Se -3.29 1.90 -1.81", "Se 1.18 -0.68 0.91", "W -1.62 2.91 -0.21", "Se 0.07 1.68 -1.38", "Se -1.61 4.69 1.58", "Se -1.66 4.81 -1.79", "W 1.68 2.93 -0.11", "Se 3.20 1.92 1.63", "Se 3.30 1.84 -1.72", "Se 1.62 4.75 1.62", "Se 1.69 4.78 -1.76", "W -1.69 -2.92 -0.11", "Se -0.06 -3.73 1.63", "Se 0.05 -3.77 -1.72", "W 1.64 -2.86 -0.01", "Se 3.24 -3.79 1.67", "Se -3.30 -3.78 1.62", "Se -3.30 -3.86 -1.76", "Se -4.87 -0.95 1.58", "Se -5.00 -0.96 -1.79", "W -3.34 -0.05 -0.21", "Se -1.42 -0.90 -1.38"], "landing_from_above": ["Fe -0.88 0.51 0.12", "W 3.26 0.00 0.03", "Se -2.80 1.62 1.50", "Se -3.27 1.89 -1.78", "Se 1.15 -0.66 1.06", "W -1.53 2.99 -0.23", "Se 0.06 1.79 -1.69", "Se -1.59 4.71 1.58", "Se -1.65 4.86 -1.85", "W 1.60 2.90 -0.12", "Se 3.16 1.94 1.63", "Se 3.27 1.82 -1.69", "Se 1.59 4.73 1.60", "Se 1.68 4.77 -1.76", "W -1.71 -2.83 -0.12", "Se -0.10 -3.70 1.63", "Se 0.06 -3.74 -1.69", "W 1.64 -2.82 0.03", "Se 3.22 -3.78 1.70", "Se -3.31 -3.74 1.60", "Se -3.29 -3.84 -1.76", "Se -4.87 -0.98 1.58", "Se -5.03 -1.00 -1.85", "W -3.35 -0.17 -0.23", "Se -1.52 -0.94 -1.69"], "landing_from_below": ["Fe -0.20 -0.19 -0.20", "W 3.18 -0.05 0.03", "Se -3.08 1.75 1.55", "Se -3.27 1.88 -1.78", "Se 1.29 -0.77 1.55", "W -1.57 2.78 -0.16", "Se 0.09 1.69 -1.66", "Se -1.59 4.64 1.57", "Se -1.65 4.72 -1.75", "W 1.63 2.86 -0.11", "Se 3.18 1.91 1.62", "Se 3.27 1.80 -1.69", "Se 1.61 4.72 1.61", "Se 1.68 4.74 -1.75", "W -1.68 -2.74 -0.16", "Se -0.08 -3.69 1.58", "Se 0.06 -3.73 -1.69", "W 1.63 -2.72 0.02", "Se 3.21 -3.76 1.68", "Se -3.25 -3.71 1.57", "Se -3.27 -3.83 -1.76", "Se -4.80 -0.95 1.55", "Se -4.94 -0.94 -1.77", "W -3.18 -0.07 -0.19", "Se -1.57 -0.98 -1.92"], "top_of_the_path": ["Fe -0.57 0.22 -0.05", "W 3.27 -0.01 0.03", "Se -3.03 1.74 1.54", "Se -3.29 1.90 -1.79", "Se 1.25 -0.71 1.28", "W -1.55 2.83 -0.19", "Se 0.07 1.75 -1.75", "Se -1.59 4.65 1.57", "Se -1.65 4.77 -1.78", "W 1.59 2.85 -0.12", "Se 3.18 1.93 1.62", "Se 3.28 1.82 -1.70", "Se 1.59 4.70 1.60", "Se 1.68 4.75 -1.75", "W -1.69 -2.78 -0.14", "Se -0.09 -3.69 1.61", "Se 0.06 -3.73 -1.70", "W 1.65 -2.80 0.02", "Se 3.23 -3.78 1.69", "Se -3.27 -3.72 1.58", "Se -3.28 -3.83 -1.76", "Se -4.83 -0.95 1.56", "Se -4.98 -0.95 -1.80", "W -3.25 -0.08 -0.21", "Se -1.57 -0.97 -1.84"]}, "notes_on_the_results": {"doubts": ["The top is a crossing of two electronic states, and not a smooth saddle. Other functionals would put that crossing elsewhere, so their single points there are probably too low."]}, "run_times": ["relaxation with r²SCAN+rVV10 in our DFT code (3 atoms): 8 s on 8 vCPUs (AMD EPYC).", "starting structures, relaxed by the learned potential PET-MAD-S 1.6 (77 atoms): 71 s on 4 vCPUs (AMD EPYC).", "r²SCAN+rVV10 relaxations in our DFT code, with searches for lower electronic states, 34 runs (77 to 78 atoms): 154 to 3,576 s each on 16 vCPUs (AMD EPYC, Intel Xeon).", "a search for resting places and paths, by the learned potential PET-MAD-S 1.6 (78 atoms): 289 s on 8 vCPUs (Intel Xeon).", "r²SCAN+rVV10 climbing elastic band in our DFT code, with a search for lower electronic states at its top (78 atoms): 4,132 s on 16 vCPUs (Intel Xeon).", "single points in our DFT code, with searches for lower electronic states, by r²SCAN+rVV10, rev-vdW-DF2, RPBE, 5 runs (1 to 78 atoms): 396 to 2,912 s each on 16 vCPUs (AMD EPYC, Intel Xeon).", "HSE06+rVV10 single point in our DFT code, started from r²SCAN+rVV10's, with searches for lower electronic states, 3 runs (78 atoms): 65 to 99 s each on one H100.", "single points in our DFT code, with searches for lower electronic states, by r²SCAN+rVV10 (77 atoms): 328 s on 16 vCPUs (AMD EPYC).", "HSE06+rVV10 single point in our DFT code, started from r²SCAN+rVV10's, with searches for lower electronic states, 2 runs (1 to 77 atoms): 28 to 67 s each on one H200.", "r²SCAN+rVV10 relaxation of the solid metal in our DFT code (1 atoms): 9 s on 8 vCPUs (AMD EPYC)."]}